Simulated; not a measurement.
{"formula": "Y2P4O13", "space_group": "C222_1", "property": "orbital make-up of the electronic states", "method": {"name": "r²SCAN, with Löwdin's projections of the states", "program": "our DFT code", "known_error": "In our tests on 61 crystals, our DFT code and VASP agreed within 0.05 eV on a centre and 1 point on a share nine times in ten, but another choice of orbitals often changes a share by 10 to 60% of itself, and typically moves a centre by 0.1 eV, or by 0.3 for an early metal's d and 0.7 for a metal's p."}, "notes": ["Our DFT code projects the states on free atoms' orbitals, made orthogonal by Löwdin's method, and our own script averages over energy, so counts and shares are approximate.", "A shell's centre is the mean energy of the middle 80% of its filled states, over all its element's atoms, and its marks are the means around their 10% and 90% points. Its count includes its share of the bonds, so a formally empty shell has one too.", "What a shell has below the lowest energy that is counted, as in the 2s bands of N, O and F, is left out, so its count can be short.", "Energies are from the valence-band top, and states are counted down to −12 eV. A shell may have gaps between its marks, so its centre is a mean and needn't be a level. Weight in a distant band can pull a mark far out, and the centre too.", "The shares of the highest filled and the lowest empty state are means over any states that are degenerate with them. Those within 0.3 eV can differ, since a flatter band nearby can outweigh that state.", "The d shell of Y is wide enough to take in part of the neighbours' states, so its weight in the filled states can be too high.", "The remaining notes are on the crystal's structure and ground state.", "The gap in r²SCAN is typically 20 to 30% too narrow, by our tests."], "caution": "Some of these results are doubtful; see the notes after them.", "values": {"filled_shells": {"Y 4d": {"electrons_per_atom": 1.1, "centre_eV": -3.28, "lower_mark_eV": -6.1, "upper_mark_eV": -1.0}, "P 3p": {"electrons_per_atom": 1.1, "centre_eV": -5.35, "lower_mark_eV": -9.5, "upper_mark_eV": -2.2}, "O 2p": {"electrons_per_atom": 5.0, "centre_eV": -2.7, "lower_mark_eV": -6.5, "upper_mark_eV": -0.5}}, "shares_within_0.3_eV_of_the_valence_band_top_percent": {"O 2p": 98, "Y 4d": 1, "the rest": 1}, "shares_within_0.3_eV_of_the_conduction_band_bottom_percent": {"Y 4d": 8, "O 2p": 3, "P 3p": 2, "the rest": 87}, "shares_of_the_highest_filled_state_percent": {"O 2p": 99, "the rest": 1}, "shares_of_the_lowest_empty_state_percent": {"Y 4d": 4, "O 2p": 2, "P 3p": 1, "the rest": 93}}, "structure": {"cell": {"a": 7.041, "b": 17.35, "c": 8.588}, "sites": [["Y", "8c", 0.2502, 0.1465, 0.1467], ["P", "8c", 0.2138, 0.4359, 0.2737], ["P", "8c", 0.2407, 0.1594, 0.5008], ["O", "4b", 0, 0.4109, 0.25], ["O", "8c", 0.0789, 0.3518, 0.9032], ["O", "8c", 0.0787, 0.1574, 0.3828], ["O", "8c", 0.2044, 0.0837, 0.6062], ["O", "8c", 0.2092, 0.1162, 0.8962], ["O", "8c", 0.2336, 0.4797, 0.7017], ["O", "8c", 0.244, 0.2278, 0.6067]], "relaxed_in": "r²SCAN", "starting_structure": "a calculated one from the Materials Project"}, "ground_state": {"method": "r²SCAN", "program": "our DFT code", "energy_above_hull_meV_per_atom": 7, "magnetic_order": "none"}, "notes_on_the_results": {"notes": ["The rest of the states lies in shells that aren't named, such as most elements' outer s, or in no orbital, as between the atoms. At the conduction-band bottom it is so large that the named shells are a poor description. Most metals' empty p shells aren't projected on, so their neighbours' counts and shares take in part of that weight.", "The remaining notes are on the crystal's structure and ground state.", "Learned potentials relaxed some other structures of this formula and put them higher, and DFT didn't calculate them, so one may still be lower."]}, "run_times": {"this_property": ["Our DFT code, r²SCAN single point with density of states (38 atoms, 48 k-points, 567-point k-mesh for the density of states): 2.0 min on 16 vCPUs (AMD EPYC)."]}}